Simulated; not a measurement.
{"formula": "Cu2NiO4", "space_group": "C2/m", "property": "magnetic ground state among collinear orders", "method": {"name": "r²SCAN+U (U = 2.4 eV on Ni)", "program": "dft", "known_error": "On oxides and halides with a U in our tests, it told rightly whether a magnet has a net moment or is an antiferromagnet in 158 of 184, missed measured ordered moments by 0.3 μB on average, and gave an order to 10 of 11 that really have none. Its competing phases and elements may have used any of our builds. Put on one zero, their energies agreed within 0.13 meV per atom in nine of ten, but about one magnetic run in fifty ended in another state."}, "notes": ["The moments are spins alone, and a site's is that within a sphere whose radius is about 0.4 of its atom's shortest bond.", "A label such as O3 counts that element's sites, in the structure's order.", "r²SCAN binds monovalent Cu in oxides too weakly against divalent Cu and the metal, by about 0.1 eV for each Cu atom in our test against measurement. So it makes Cu₂O unstable against CuO and Cu, though the real one is stable.", "In our tests on oxides of divalent Mn or Ni, the gap in r²SCAN with a U was mostly too narrow, by up to 1.8 eV.", "With a U, an order of the d orbitals can distort a crystal far more than it really does."], "caution": "Some of these results are doubtful; see the notes after them.", "values": {"magnetic_order": "antiferromagnetic", "kind_of_order_is_decided_in_this_method": true, "net_moment_μB_per_formula_unit": 0.0, "site_moments_μB": {"Ni": [1.64, -1.64], "O3": [0.04, -0.04], "O2": [0.06, -0.06]}, "list_of_orders": [{"order": "the ground state's order (spins opposed in none of the Ni–Ni pairs at 3.49 Å, all at 3.77 Å and all at 4.02 Å)", "energy_meV_per_magnetic_atom": -1.7}, {"order": "spins opposed in all of the Ni–Ni pairs at 3.49 Å, half at 3.77 Å and all at 4.02 Å", "energy_meV_per_magnetic_atom": -0.6}, {"order": "spins opposed in all of the Ni–Ni pairs at 3.49 Å, half at 3.77 Å and none at 4.02 Å", "energy_meV_per_magnetic_atom": -0.4}, {"order": "parallel spins", "energy_meV_per_magnetic_atom": 0}]}, "structure": {"cell": {"a": 11.496, "b": 5.357, "c": 5.414, "beta": 114.32}, "sites": [["Cu", "2a", 0, 0, 0], ["Cu", "2c", 0, 0, 0.5], ["Cu", "4e", 0.25, 0.25, 0], ["Ni", "4i", 0.3763, 0, 0.608], ["O", "4i", 0.2475, 0, 0.2261], ["O", "4i", 0.2575, 0, 0.7773], ["O", "8j", 0.0006, 0.2315, 0.7498]], "relaxed_in": "r²SCAN+U (U = 2.4 eV on Ni)", "starting_structure": "a calculated one from the Alexandria database"}, "ground_state": {"method": "r²SCAN+U", "program": "dft", "energy_above_hull_meV_per_atom": 98}, "notes_on_the_results": {"notes": ["By their coarse meshes of k-points, the list's energies can be several meV off.", "In a separate calculation of its elastic constants at 0 K, a strain lowered the structure's energy, so it came out mechanically unstable. These values are for it undistorted.", "The crystal's relaxation began in space group I4_1/amd with 14 atoms in the primitive cell, and didn't keep that symmetry.", "Another structure of this formula, one from the Materials Project in space group C2/c, lies 22 meV per atom below the crystal.", "Spins are parallel out to 3.49 Å, and opposed in all of the Ni–Ni pairs at 3.77 Å and in all at 4.02 Å.", "This is the lowest state found from 13 collinear starts. The list's distances and energies, per Ni, are from rougher runs with fewer k-points, on the structure relaxed from parallel spins. With the full k-points, and relaxed only where that promised a gain, this state lies 1.7 meV per Ni below parallel spins. Relaxing this order promised next to no gain, so its structure is the one to which the parallel start relaxed. The list leaves out further states, from +0.9 up.", "The electrons with a U may settle in several states, and this is the lowest that a search found in this cell. The orbitals with a U have less symmetry than the starting structure, and the atoms were free to follow. A run that starts from free atoms' orbitals, with high parallel spins, ends instead in a metal. That lies 62 meV per atom above the lowest state that a search of the orbitals finds, with both on a starting guess that a learned potential had relaxed and DFT hadn't."]}}